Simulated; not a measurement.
{"formula": "CsAu2F7", "space_group": "C2/c", "property": "relaxed structure and formation energy", "method": {"name": "r²SCAN", "program": "our DFT code", "known_error": "On oxides and halides in our tests, it missed measured formation enthalpies by 0.07 eV per atom and volumes by 1% on average. Its competing phases and elements may have used any of our builds. Put on one zero, their energies agreed within 0.13 meV per atom in nine of ten, but about one magnetic run in fifty ended in another state."}, "notes": ["A learned potential took the relaxation's first steps, and DFT finished it. No distortion of lower symmetry was looked for, except any that an order of spins or orbitals brings, so the crystal may be unstable against one.", "The values with spin–orbit coupling rest on a further run, with no atom moved. All the others leave it out. In our tests on six compounds, our DFT code and VASP differed by 0.01 eV per atom on average in the coupling's effect on the formation energy.", "The hull is built from a list of measured and predicted phases of these elements, in the same method. Most of those were relaxed by a learned potential and then loosely by DFT, which in a few left the potential's cell as it was.", "In our tests the cohesive energies of 22 transition metals missed by 0.4 eV per atom on average, and a compound carries its elements' errors in proportion.", "A label such as F1 counts that element's sites, in the structure's order.", "The formation energy is relative to bcc Cs, fcc Au and F₂ molecules.", "Our list of phases has no other structure of this formula, so none was compared.", "In our tests on compounds of Rh, Ir, Pd, Pt or Au with oxygen or a halogen, the gap in r²SCAN was typically 30 to 50% narrower than HSE06's, which may itself be too wide.", "With spin–orbit coupling a gap in r²SCAN is usually too narrow, so it needn't be nearer the real one than the gap without."], "values": {"formation_energy_eV_per_atom": -1.645, "energy_above_hull_meV_per_atom": 0, "cohesive_energy_eV_per_atom": 3.01, "band_gap_eV": 2.4, "gap_is_direct": false, "least_direct_gap_eV": 2.43, "density_g_per_cm3": 5.8, "volume_Å3_per_atom": 18.88, "magnetic_order": "none", "formation_energy_with_spin_orbit_eV_per_atom": -1.668, "band_gap_with_spin_orbit_eV": 2.27, "least_direct_gap_with_spin_orbit_eV": 2.3, "dimensions_of_bonding": 3, "is_polar": false, "nearest_neighbours_Å": {"Au–F": 1.9, "Cs–F": 3.06}, "neighbours": {"Cs": "10 F at 3.06 to 3.23 Å [2 more F at 3.71 Å]", "Au": "4 F at 1.90 to 2.01 Å [AuF₄ square]", "F1": "2 Au at 2.01 Å (129° apart)", "F2": "1 Au at 1.90 Å and 2 Cs at 3.06 and 3.19 Å", "F3": "1 Au at 1.92 Å and 1 Cs at 3.15 Å", "F4": "1 Au at 1.93 Å and 2 Cs at 3.17 and 3.23 Å"}, "shortest_distances_of_other_pairs_Å": {"Au–Au": 3.62}, "lowest_mixture_of_other_formulas": [{"formula": "CsAuF4", "space_group": "Immm", "share_of_atoms": 0.6, "formation_energy_eV_per_atom": -1.966, "structure_is_from": "the Materials Project"}, {"formula": "AuF3", "space_group": "P6_122", "share_of_atoms": 0.4, "formation_energy_eV_per_atom": -1.152, "structure_is_from": "the Materials Project"}], "energy_above_that_mixture_meV_per_atom": -4}, "structure": {"cell": {"a": 11.452, "b": 10.803, "c": 7.464, "beta": 125.14}, "sites": [["Cs", "4e", 0, 0.193, 0.25], ["Au", "8f", 0.1868, 0.3999, 0.8533], ["F", "4e", 0, 0.6805, 0.25], ["F", "8f", 0.1322, 0.0333, 0.0486], ["F", "8f", 0.1421, 0.453, 0.4478], ["F", "8f", 0.2328, 0.2509, 0.7628]], "relaxed_in": "r²SCAN", "before_relaxation": {"source": "a calculated one from the Materials Project", "space_group": "C2/c", "cell": {"a": 11.408, "b": 10.765, "c": 7.385, "beta": 125.03}, "sites": [["Cs", "4e", 0, 0.1938, 0.25], ["Au", "8f", 0.1873, 0.399, 0.8548], ["F", "4e", 0, 0.6835, 0.25], ["F", "8f", 0.1309, 0.0322, 0.0462], ["F", "8f", 0.1401, 0.4535, 0.4496], ["F", "8f", 0.2353, 0.2494, 0.7639]]}}, "notes_on_the_results": {"notes": ["Through its 4 F, Au shares a corner with 1 Au (Au–F–Au 129°). That count leaves out Cs.", "The relaxed crystal is itself among the listed phases, one from the Materials Project, and the Materials Project or the COD lists a sample in its space group.", "No moments survive from a start with parallel spins.", "The band gap is indirect, from Γ to the zone-boundary point k = (0.5, 0.5, 0). The least direct gap lies at a point near k = (0.5, 0, −0.09). Here k is in the reciprocal axes of the conventional cell."]}, "run_times": {"relaxation_and_ground_state": ["Our DFT code, r²SCAN single point, 2 runs (20 atoms): 9 s (24 k-points) and 18 s (3×3×3 k-mesh, spin-polarised) on 4 vCPUs (AMD EPYC).", "Our DFT code, r²SCAN single point (20 atoms, 100 k-points): 10 s on 16 vCPUs (AMD EPYC).", "Our DFT code, r²SCAN relaxation (20 atoms, 3×3×3 k-mesh, 6 steps): 9 s on 16 vCPUs (AMD EPYC).", "Our DFT code, r²SCAN single point with band energies, 2 runs (20 atoms, 3×3×3 k-mesh): 9 s (bands at 30 k-points) and 16 s (bands at 77 k-points) on 16 vCPUs (AMD EPYC).", "Our DFT code, r²SCAN single point with band energies (20 atoms, 3×3×3 k-mesh, bands at 15 k-points): 15 s on 4 vCPUs (AMD EPYC).", "Our DFT code, r²SCAN+SOC single point with band energies, 2 runs (20 atoms, 24 k-points): 18 s (with a search for the band edges over many further k-points) and 21 s (bands at 13 k-points) on 16 vCPUs (AMD EPYC).", "Together these used 25 vCPU-minutes."]}}